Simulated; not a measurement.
{"formula": "K2AgSb", "space_group": "Cmcm", "property": "band gap", "method": {"name": "HSE06, without phonons or spin–orbit coupling, but for the values that name the coupling", "program": "dft", "known_error": "In our tests on 80 compounds of Cu or Ag, HSE06 missed the measured gap by 0.35 eV on average, and was usually too narrow."}, "notes": ["The change that spin–orbit coupling makes to the gap is from HSE06 made self-consistent with it.", "Coordinates of k are in the reciprocal axes of the conventional cell."], "structure": {"cell": {"a": 10.384, "b": 8.283, "c": 6.199}, "sites": [["K", "8g", 0.1719, 0.3526, 0.25], ["Ag", "4a", 0, 0, 0], ["Sb", "4c", 0, 0.7338, 0.25]], "relaxed_in": "r²SCAN+rVV10", "starting_structure": "a measured one from the Crystallography Open Database"}, "values": {"band_gap_eV": 1.69, "gap_type": "indirect", "valence_top_at": "zone-boundary point k = (1, 0, 0)", "conduction_bottom_at": "Γ", "least_direct_gap_eV": 1.95, "least_direct_gap_at": "Γ", "band_gap_with_spin_orbit_eV": 1.67, "least_direct_gap_with_spin_orbit_eV": 1.91}, "ground_state": {"method": "r²SCAN+rVV10", "program": "dft", "energy_above_hull_meV_per_atom": 0, "band_gap_eV": 1.4, "band_gap_with_spin_orbit_eV": 1.37, "magnetic_order": "none"}, "notes_on_the_results": {"notes": ["The remaining notes are on the crystal's structure and ground state.", "The crystal's relaxation began in space group C222_1 with 8 atoms in the primitive cell, and ended within 0.03 Å of the higher symmetry of space group Cmcm."]}, "run_times": {"this_property": ["HSE06 single point with band energies, 2 runs (8 atoms): 13 s (3×3×3 k-mesh, bands at 1 k-point) and 17 s (64 k-points, bands at 2 k-points) on 16 vCPUs (AMD EPYC).", "HSE06+SOC single point with band energies (8 atoms, 3×3×3 k-mesh, bands at 1 k-point): 67 s on 16 vCPUs (AMD EPYC).", "Together these used 26 vCPU-minutes."]}}